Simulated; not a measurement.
{"formula": "TiRhAs", "space_group": "Pnma", "property": "Seebeck coefficient against doping and temperature", "of": {"carriers": "holes"}, "method": {"name": "Boltzmann equation at a constant relaxation time, on HSE06's bands with spin–orbit coupling, as our own script fitted them to its levels and r²SCAN's", "program": "The DFT code and BoltzTraP2 26.3.1", "known_error": "In our tests on five undoped semimetals at 300 K, it had the wrong sign in two, and missed the measured coefficients by 8 to 79 μV/K, while it gave another, Fe₂VAl, a false gap of about 1 eV. In later tests with the DFT code on ScAs and WSi₂, whose bands overlap by over 1 eV, it had the right signs, and missed their small coefficients by up to 7 μV/K. Our only test on a doped crystal whose bands overlap by over 0.1 eV in r²SCAN was Cu₃SbSe₄, which is really a semiconductor, and there it missed measured coefficients by up to 370 μV/K."}, "notes": ["BoltzTraP2 interpolated the bands from 704 k-points that symmetry leaves distinct, and misses further points near the edges by about 2 meV.", "Each mass is that of one parabolic band with as many holes and the same conductivity or Seebeck coefficient. Those are of the holes alone, and count the undoped crystal's own among them.", "The values without an axis are for grains of all orientations side by side.", "While one sign of carrier conducts, the coefficient depends on how the relaxation time changes with energy, and not on its length. The second set of values has scattering in proportion to the density of states, which in doped crystals missed measurements by more, nearly always falling short, and sometimes had the wrong sign. Among undoped semimetals it had the measured sign in CoSi, NbP, NbAs, TaAs and ScAs, but on r²SCAN's bands not in Fe₂VAl.", "Doping only moves the Fermi level in the static crystal's bands, which is crude at 10²¹ per cm³. Phonon drag and polarons are left out, and whether the crystal can be so doped or so heated isn't calculated.", "The remaining notes are on the crystal's structure and ground state.", "A real form can lie above another if it is made at high pressure or temperature. DFT can also misrank two forms, as r²SCAN puts rutile above anatase, and hcp Co above bcc."], "caution": "Some of these results are doubtful; see the notes after them.", "structure": {"cell": {"a": 6.363, "b": 3.811, "c": 7.392}, "sites": [["Ti", "4c", 0.0318, 0.25, 0.1821], ["Rh", "4c", 0.1427, 0.25, 0.5643], ["As", "4c", 0.2485, 0.25, 0.8783]], "relaxed_in": "r²SCAN", "starting_structure": "a measured one from the Crystallography Open Database"}, "values": {"net_doping_per_cm3": [1e+18, 1e+19, 1e+20, 1e+21], "seebeck_coefficient_microvolt_per_K": {"300 K": [23, 28, 67, 64], "600 K": [12, 15, 37, 90], "900 K": [6, 8, 19, 81]}, "seebeck_coefficient_with_scattering_by_density_of_states_microvolt_per_K": {"300 K": [-44, -45, -54, -7], "600 K": [-42, -42, -47, -44], "900 K": [-37, -37, -40, -52]}, "seebeck_coefficient_by_axis_microvolt_per_K": {"a": {"300 K": [4, 9, 55, 71], "600 K": [4, 6, 28, 92], "900 K": [7, 8, 18, 78]}, "b": {"300 K": [14, 20, 65, 77], "600 K": [-5, -2, 26, 109], "900 K": [-8, -7, 7, 97]}, "c": {"300 K": [48, 51, 77, 50], "600 K": [38, 40, 57, 69], "900 K": [23, 24, 33, 65]}}, "conductivity_over_relaxation_time_1e18_per_ohm_m_s": {"300 K": [14, 14, 16, 46], "600 K": [22, 22, 22, 40], "900 K": [29, 29, 29, 39]}, "conductivity_over_relaxation_time_by_axis_1e18_per_ohm_m_s": {"a": {"300 K": [14, 14, 15, 45], "600 K": [23, 23, 23, 40], "900 K": [30, 30, 30, 39]}, "b": {"300 K": [12, 12, 13, 40], "600 K": [21, 21, 21, 38], "900 K": [31, 31, 31, 40]}, "c": {"300 K": [16, 16, 19, 53], "600 K": [21, 22, 23, 42], "900 K": [27, 27, 27, 37]}}, "undoped_seebeck_coefficient_microvolt_per_K": {"300 K": 23, "600 K": 12, "900 K": 6}, "undoped_seebeck_coefficient_with_scattering_by_density_of_states_microvolt_per_K": {"300 K": -43, "600 K": -42, "900 K": -37}, "undoped_seebeck_coefficient_by_axis_microvolt_per_K": {"a": {"300 K": 3, "600 K": 4, "900 K": 7}, "b": {"300 K": 13, "600 K": -5, "900 K": -9}, "c": {"300 K": 47, "600 K": 38, "900 K": 23}}, "undoped_conductivity_over_relaxation_time_1e18_per_ohm_m_s": {"300 K": 14, "600 K": 22, "900 K": 29}, "undoped_conductivity_over_relaxation_time_by_axis_1e18_per_ohm_m_s": {"a": {"300 K": 14, "600 K": 23, "900 K": 30}, "b": {"300 K": 12, "600 K": 21, "900 K": 31}, "c": {"300 K": 16, "600 K": 21, "900 K": 27}}, "undoped_carriers_of_each_sign_per_cm3": {"300 K": 6.8e+19, "600 K": 1.7e+20, "900 K": 3.2e+20}, "fermi_level_below_the_valence_band_top_eV": {"300 K": [0.07, 0.08, 0.1, 0.19], "600 K": [0.04, 0.04, 0.06, 0.16], "900 K": [0.02, 0.02, 0.03, 0.13]}, "conductivity_mass_in_electron_masses": {"300 K": [0.35, 0.36, 0.4, 0.62], "600 K": [0.59, 0.59, 0.61, 0.8], "900 K": [0.85, 0.85, 0.86, 1.0]}, "seebeck_mass_in_electron_masses": {"300 K": [1.7, 1.7, 2.0, 2.4], "600 K": [2.2, 2.2, 2.2, 2.3], "900 K": [2.2, 2.2, 2.2, 2.2]}, "highest_power_factor_over_relaxation_time_1e10_W_per_m_K2_s": {"300 K": 23, "600 K": 32, "900 K": 25}, "doping_at_that_power_factor_per_cm3": {"300 K": 6e+20, "600 K": 1e+21, "900 K": 1e+21}, "seebeck_coefficient_at_that_power_factor_microvolt_per_K": {"300 K": 84, "600 K": 90, "900 K": 81}, "overlap_of_these_bands_eV": 0.18}, "ground_state": {"method": "r²SCAN", "program": "dft", "energy_above_hull_meV_per_atom": 53, "magnetic_order": "none"}, "notes_on_the_results": {"notes": ["The bands are r²SCAN's, corrected by a fit to HSE06's own levels at 66 k-points. Near the edges the fit misses a point that is left out of it by about 18 meV, on average.", "The bands have an overlap of 0.18 eV, against an overlap of 0.14 eV in r²SCAN with spin–orbit coupling. A narrow gap or an overlap can change much with the method, and these results with it.", "Within 0.3 eV of their top, the valence bands have maxima at a point near k = (0, 0, 0.31) (2 valleys), at a point near k = (0.33, 0.15, 0.31) (8 valleys, 0.09 eV lower), at a point near k = (0.27, 0, 0) (2 valleys, 0.12 eV lower), at Γ (one valley, 0.18 eV lower) and further off at other points. Here k is in the reciprocal axes of the conventional cell. Near the valence band's top the fit misses one of HSE06's own levels by 34 meV, so a valley there may be only the fit's, and the holes' masses and coefficients may be well off. Valleys with a barrier of under 15 meV between them count as one.", "If the real crystal has a gap, even HSE06 may leave it too narrow or closed, since the structure was relaxed without one, which can move the bonds that set it.", "The undoped crystal's own electrons and holes change the coefficient by 10 μV/K or more up to 10²⁰ per cm³ at 300 K, up to 10²¹ at 600 K and up to 10²¹ at 900 K, and the second set's often at heavier doping and lower temperature too. Those values hang on the overlap, and on giving electrons and holes the same relaxation time.", "The undoped values hang on the overlap, and the coefficient above all on the assumption that electrons and holes have the same relaxation time. At 300, 600 and 900 K the two sets disagree even in its sign, so the bands alone don't settle it.", "The highest power factor is sought among the dopings of 10¹⁷ to 10²¹ per cm³ that give the coefficient the carriers' own sign, and leave the Fermi level within 0.5 eV of the overlap. At 600 and 900 K it is still rising at one of those limits. At 300, 600 and 900 K its coefficient is under 100 μV/K in size, so the carriers' own conduction of heat would leave a poor thermoelectric.", "The remaining notes are on the crystal's structure and ground state.", "The crystal lies 53 meV per atom above another structure of this formula, one from OQMD in space group F-43m.", "The ground state's bands, in r²SCAN, touch or overlap only slightly, and that functional can close a real gap."]}, "run_times": {"this_property": ["r²SCAN+SOC single point with band energies, 15 runs (12 atoms, 320 k-points): from 30 s (bands at 4 k-points) to 57 s (bands at 75 k-points) on 16 vCPUs (AMD EPYC), summing to 11 min.", "Gaussian-process model of a hybrid's correction to the bands, 5 runs: 4 to 7 s each on 4 vCPUs, summing to 26 s.", "HSE06+SOC single point with band energies, 9 runs (12 atoms, 45 k-points, bands at 6 k-points, light settings): 3.5 to 5.9 min each on 32 vCPUs (AMD EPYC), summing to 46 min.", "BoltzTraP2, band interpolation and Boltzmann transport (12 atoms, 12 bands, 704 irreducible k-points): 33 s on 4 vCPUs (AMD EPYC).", "BoltzTraP2, band interpolation and search for valleys (12 atoms, 12 bands, 704 irreducible k-points): 20 s on 4 vCPUs (AMD EPYC).", "Together these used 28 vCPU-hours."]}}